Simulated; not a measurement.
{"formula": "BaCaSn", "space_group": "P6_3mc", "property": "phonon spectrum", "method": {"name": "harmonic phonons by finite displacements in r²SCAN", "program": "Our DFT code for the forces and phonopy 4.13 for the interpolation, with our own scripts for the force constants and sums", "known_error": "In our tests of r²SCAN, 11 of 136 crystals with a measured structure had an imaginary mode, and in 7 crystals whose lowest mode was at 20i to 73i cm⁻¹, VASP's lay within 9 cm⁻¹ of it."}, "notes": ["The force constants are from frozen waves at 4 distinct wavevectors, on a superlattice that is at least 11 Å across.", "The zone's boundary is listed only where a wave doubles the cell.", "The dispersion's lines are in the reciprocal axes of the conventional cell, and run from Γ up to the wave that doubles the primitive cell. A point with * is interpolated, which is least sure for the lowest branches, and can make a real mode imaginary. Without the LO–TO splitting, its longitudinal modes may be too low at ζ = 0, and any interpolated point is less sure.", "A negative frequency is an imaginary one.", "The values leave out spin–orbit coupling."], "caution": "Some of these results are doubtful; see the notes after them.", "values": {"has_imaginary_modes": true, "most_imaginary_frequency_cm-1": -41, "most_imaginary_at": "M", "highest_frequency_cm-1": 187, "optical_frequencies_at_gamma_cm-1": [47, 50, 60, 60, 78, 78, 84, 84, 94, 102, 102, 173, 173, 180, 180], "frequencies_at_zone_boundary_cm-1": {"M": [-41, 44, 49, 55, 60, 66, 70, 80, 82, 83, 86, 102, 104, 119, 167, 176, 177, 184], "L": [28, 28, 53, 53, 55, 55, 72, 72, 82, 82, 102, 102, 116, 116, 177, 177, 177, 177], "A": [42, 42, 42, 42, 42, 42, 82, 82, 82, 82, 96, 96, 100, 100, 177, 177, 177, 177]}, "dispersion_cm-1": {"(ζ, 0, 0)": {"ζ = 0": [0, 0, 0, 47, 50, 60, 60, 78, 78, 84, 84, 94, 102, 102, 173, 173, 180, 180], "ζ = 1/8*": [16, 21, 29, 36, 47, 62, 67, 74, 77, 86, 87, 96, 101, 101, 174, 174, 179, 179], "ζ = 1/4*": [-20, 31, 38, 48, 57, 62, 70, 73, 79, 86, 90, 97, 100, 106, 174, 175, 178, 179], "ζ = 3/8*": [-37, 43, 44, 56, 58, 64, 71, 77, 83, 85, 86, 100, 101, 115, 169, 176, 177, 182], "ζ = 1/2": [-41, 44, 49, 55, 60, 66, 70, 80, 82, 83, 86, 102, 104, 119, 167, 176, 177, 184]}, "(ζ, ζ, 0)": {"ζ = 0": [0, 0, 0, 47, 50, 60, 60, 78, 78, 84, 84, 94, 102, 102, 173, 173, 180, 180], "ζ = 1/6*": [-25, 40, 41, 45, 58, 64, 68, 72, 84, 88, 91, 99, 100, 106, 174, 175, 176, 181], "ζ = 1/4*": [-31, 34, 51, 52, 62, 65, 68, 69, 88, 92, 92, 97, 107, 111, 171, 174, 176, 185], "ζ = 1/3*": [-11, -11, 55, 55, 60, 64, 69, 69, 93, 93, 93, 96, 110, 110, 171, 174, 174, 187], "ζ = 1/2": [-41, 44, 49, 55, 60, 66, 70, 80, 82, 83, 86, 102, 104, 119, 167, 176, 177, 184]}, "(0, 0, ζ)": {"ζ = 0": [0, 0, 0, 47, 50, 60, 60, 78, 78, 84, 84, 94, 102, 102, 173, 173, 180, 180], "ζ = 1/8*": [12, 12, 13, 49, 54, 59, 59, 78, 78, 84, 84, 94, 102, 103, 174, 174, 180, 180], "ζ = 1/4*": [23, 23, 25, 47, 55, 55, 70, 79, 79, 83, 83, 95, 102, 104, 174, 174, 179, 179], "ζ = 3/8*": [33, 33, 35, 45, 49, 49, 81, 81, 83, 83, 86, 96, 101, 104, 175, 175, 178, 178], "ζ = 1/2": [42, 42, 42, 42, 42, 42, 82, 82, 82, 82, 96, 96, 100, 100, 177, 177, 177, 177]}}, "density_of_states": {"bin_width_cm-1": 10, "percent_of_modes": [0, 1, 3, 3, 5, 10, 12, 8, 12, 9, 8, 5, 0, 0, 0, 0, 1, 19, 3], "percent_imaginary": 3.9}, "mean_frequency_cm-1": null, "zero_point_energy_meV_per_atom": null, "vibrational_entropy_J_per_K_mol_atoms": null, "isochoric_heat_capacity_J_per_K_mol_atoms": null}, "structure": {"cell": {"a": 5.523, "c": 8.543}, "sites": [["Ba", "2a", 0, 0, 0], ["Ca", "2b", "1/3", "2/3", 0.2271], ["Sn", "2b", "1/3", "2/3", 0.7838]], "relaxed_in": "r²SCAN", "starting_structure": "a calculated one from the Open Quantum Materials Database"}, "ground_state": {"method": "r²SCAN", "program": "our DFT code", "energy_above_hull_meV_per_atom": 93, "magnetic_order": "none"}, "notes_on_the_results": {"notes": ["With so small a gap the electrons are smeared by 0.15 eV, as a metal's are, which can put some of them across it.", "The band gap in r²SCAN is too small for Born charges, so the LO–TO splitting is left out near Γ, and the top of each band of modes may be too low. So may the highest frequency, and any gap between the bands may be too wide or not be real.", "There are imaginary modes at 1 of the 4 wavevectors that were calculated. The lowest calculated mode is 41i cm⁻¹ at M. It has 47% of its kinetic energy on Ba and 44% on Ca. Ca moves furthest. So the crystal would distort at 0 K, unless zero-point motion prevents it. Heat can make such a structure stable, which harmonic phonons can't show.", "The sums over the modes don't count as values, since they need every mode to be real. With every imaginary mode, which is 3.9% of all, taken as a real one of the same size, the sums over the zone give a mean frequency of 95 cm⁻¹, a zero-point energy of 17.6 meV per atom, and at 298 K an entropy of 48.8 and a heat capacity of 24.4 J/(K·mol of atoms). The lowest gap in the spectrum runs from 119 to 167 cm⁻¹.", "The remaining notes are on the crystal's structure and ground state.", "The crystal lies 93 meV per atom above another structure of this formula, one from the Materials Project in space group Pnma.", "In r²SCAN, a gap as narrow as this crystal's is often half the real one, or less."]}, "run_times": {"this_property": ["Our DFT code, r²SCAN single point (6 atoms, 600 k-points): 15 s on 4 vCPUs (AMD EPYC).", "Our DFT code, r²SCAN single point, 22 runs: from 14 s (6 atoms, 600 k-points) to 1.8 min (12 atoms, 300 k-points) on 16 vCPUs, summing to 20 min.", "phonopy, phonon spectrum and thermal properties from given force constants (6 atoms): 1 s on 4 vCPUs (AMD EPYC).", "phonopy, phonon density of states from given force constants (6 atoms): 1 s on 4 vCPUs (AMD EPYC).", "phonopy, phonon dispersion from given force constants (6 atoms): 1 s on 4 vCPUs (AMD EPYC).", "Together these used 5.4 vCPU-hours."]}}